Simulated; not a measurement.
{"formula": "Tl3Ca2USe6", "space_group": "C2/m", "property": "orbital make-up of the electronic states", "method": {"name": "r²SCAN+rVV10, with Löwdin's projections of the states", "program": "our DFT code", "known_error": "In our tests on 61 crystals, our DFT code and VASP agreed within 0.05 eV on a centre and 1 point on a share nine times in ten, but another choice of orbitals often changes a share by 10 to 60% of itself, and typically moves a centre by 0.1 eV, or by 0.3 for an early metal's d and 0.7 for a metal's p."}, "notes": ["Our DFT code projects the states on free atoms' orbitals, made orthogonal by Löwdin's method, and our own script averages over energy, so counts and shares are approximate.", "A shell's centre is the mean energy of the middle 80% of its filled states, over all its element's atoms, and its marks are the means around their 10% and 90% points. Its count includes its share of the bonds, so a formally empty shell has one too.", "Energies are from the valence-band top, and states are counted down to −12 eV, or −17 for Tl 6s, Tl 6p, U 6d and Se 4p. A shell may have gaps between its marks, so its centre is a mean and needn't be a level. Weight in a distant band can pull a mark far out, and the centre too.", "In reality the 5f states of U are much changed by spin–orbit coupling and by correlation, which are left out, so their figures are only a rough guide.", "The shares of the highest filled and the lowest empty state are means over any states that are degenerate with them. Those within 0.3 eV can differ, since a flatter band nearby can outweigh that state.", "The rest of the states lies in shells that aren't named, such as most elements' outer s, or in no orbital, as between the atoms. Most metals' empty p shells aren't projected on, so their neighbours' counts and shares take in part of that weight.", "The empty d shell of Ca is projected on for the shares, and not for the counts.", "The d shells of Ca and U are wide enough to take in part of the neighbours' states, so their weight in the filled states can be too high.", "These states are calculated without spin–orbit coupling, which would split Se 4p and Tl 6p.", "The remaining notes are on the crystal's structure and ground state.", "A partly filled 5f shell has several states in r²SCAN, and a calculation can end in one that is up to 0.1 eV per atom above the lowest, with another gap and another ranking of the magnetic orders.", "The ground state's moments on uranium are the spins alone, without the orbital moments that spin–orbit coupling brings. The real moments on uranium, and their order, may be quite different, or they may vanish.", "r²SCAN puts the filled 5f levels of uranium too high and the empty ones too low, so the real gap may be much wider than r²SCAN's.", "r²SCAN+rVV10 can choose the wrong magnetic order, or give one to a crystal that really has none."], "values": {"filled_shells": {"Tl 6s": {"electrons_per_atom": 1.9, "centre_eV": -4.19, "lower_mark_eV": -5.6, "upper_mark_eV": -0.7}, "Tl 6p": {"electrons_per_atom": 1.0, "centre_eV": null, "lower_mark_eV": null, "upper_mark_eV": -1.3}, "U 6d": {"electrons_per_atom": 2.7, "centre_eV": null, "lower_mark_eV": null, "upper_mark_eV": -1.2}, "U 5f": {"electrons_per_atom": 2.8, "centre_eV": -0.73, "lower_mark_eV": -1.9, "upper_mark_eV": -0.2}, "Se 4p": {"electrons_per_atom": 4.7, "centre_eV": -1.81, "lower_mark_eV": -3.5, "upper_mark_eV": -0.8}}, "shares_within_0.3_eV_of_the_valence_band_top_percent": {"U 5f": 80, "Se 4p": 14, "Tl 6s": 5, "the rest": 1}, "shares_within_0.3_eV_of_the_conduction_band_bottom_percent": {"U 5f": 66, "Se 4p": 22, "Tl 6p": 4, "Ca 3d": 3, "Tl 6s": 1, "the rest": 3}, "shares_of_the_highest_filled_state_percent": {"U 5f": 41, "Se 4p": 40, "Tl 6s": 15, "Tl 6p": 1, "the rest": 2}, "shares_of_the_lowest_empty_state_percent": {"U 5f": 72, "Se 4p": 16, "Tl 6p": 4, "Ca 3d": 4, "the rest": 3}}, "structure": {"cell": {"a": 7.263, "b": 12.533, "c": 7.982, "beta": 107.42}, "sites": [["Tl", "2a", 0, 0, 0], ["Tl", "4g", 0, 0.3295, 0], ["Ca", "4h", 0, 0.1659, 0.5], ["U", "2d", 0, 0.5, 0.5], ["Se", "4i", 0.2587, 0, 0.7132], ["Se", "8j", 0.2251, 0.3437, 0.7057]], "relaxed_in": "r²SCAN+rVV10", "starting_structure": "a calculated one from the Alexandria database"}, "ground_state": {"method": "r²SCAN+rVV10", "program": "our DFT code", "energy_above_hull_meV_per_atom": 0, "magnetic_order": "antiferromagnetic"}, "notes_on_the_results": {"notes": ["Part of Tl 6p lies far down, among the s bands, which pull its lower mark down to −12.0 eV, and can pull its centre too, which comes out at −4.00 eV, so neither is given as a value.", "Part of U 6d lies far down, among the s bands, which pull its lower mark down to −12.2 eV, and can pull its centre too, which comes out at −3.85 eV, so neither is given as a value."]}, "run_times": {"this_property": ["Our DFT code, r²SCAN+rVV10 single point with density of states, 2 runs (24 atoms, 48 k-points, 320-point k-mesh for the density of states, spin-polarised): 4.1 to 4.2 min each on 16 vCPUs (AMD EPYC).", "Of these, the runs added for the analysis of the shells (methods run: r²SCAN+rVV10) used 65 vCPU-minutes.", "Of these, the runs added for the analysis of the band edges (methods run: r²SCAN+rVV10) used 66 vCPU-minutes.", "A calculation may also rest on runs that weren't added for it."]}}